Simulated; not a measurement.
{"guest": "I", "face": "Cu(110)", "about": "I in place of Cu, from the face inwards. That bears on whether it gathers at the face of a growing film of Cu, or is buried in it.", "method": "Plane-wave PAW DFT in VASP 6.6.1, with its usual datasets at 450 eV. rev-vdW-DF2 made the structures, from the proposals of the learned potential PET-MAD. RPBE, BEEF-vdW and r²SCAN+rVV10 are single points on those, with all lengths scaled to each one's own lattice. The face is an ideal one, in a small cell with no other defect, and energies are electronic unless they say otherwise. The slab is Cu54, 10.1 Å thick with its lowest 18 atoms held, in a cell of 0.55 nm² by 23.7 Å. Its k-mesh is 3×3 for structures and 7×7 for energies, which are extrapolated from a Gaussian smearing of 0.2 eV, and have a dipole correction. The slab's runs have no spin, and each state was tested for a magnet from one start in rev-vdW-DF2. Against rev-vdW-DF2's, lengths are +2.0% in RPBE, +1.6% in BEEF-vdW, -1.0% in r²SCAN+rVV10. The guest is counted from HI less ½ H2, in the gas, and the atom that it replaces from solid Cu.", "search": "One Cu atom was replaced in each of 4 of its planes. At each site, PET-MAD relaxed 32 starts up to 1.5 Å off the site, and DFT the lowest one or two that stayed within 2.4 Å of it and left the other atoms on theirs. Any structure in which whole planes of the film had slid was set aside, even if lower, since these values are for the unfaulted film. The guest may be lower between the atoms, on top of the face, or where a neighbour has filled the site, none of which is sought here, and nor is any barrier.", "known_errors": ["Our check against measurements, mostly quoted ones, had only lone atoms in pure metals, with no halogen and only two on a lattice site. It added the interstitials' zero-point energies. For the deepest H's energy against the enthalpy of solution in the bulk, in 14 cases (H), rev-vdW-DF2 was off by a mean 0.11 eV (24% of their mean size), and by 21% in the changes between them, which met our mark. The first figure is 42% in RPBE, 52% in BEEF-vdW and 23% in r²SCAN+rVV10. For the face's state against the deepest, beside the enthalpy of segregation, in 15 cases (C, S, Si and H), rev-vdW-DF2 was off by a mean 0.29 eV (23% of their mean size), and by 56% in the changes between them, which missed our mark. The first figure is 25% in RPBE, 25% in BEEF-vdW and 30% in r²SCAN+rVV10. Those on a lattice site were off by 0.70 eV (50%) and 0.75 eV (79%), against measurements that we had marked beforehand as weak.", "In random samples, the differences between a case's states and tops moved by a mean 0.01 eV (1% of their mean size) and at most 0.10 eV, in 174 cases, with two more k-points each way in rev-vdW-DF2. Lone atoms' formation energies then moved by a mean 0.01 eV (1% of their mean size) and at most 0.14 eV, in 171 cases. The Bader charges' grid wasn't tested.", "Our DFT code, a second code with its own datasets, differed on the energies between states and tops by a mean 0.02 eV (1% of their mean size) and at most 0.14 eV, in 122 cases, and in r²SCAN+rVV10 by a mean 0.02 eV (1% of their mean size) and at most 0.15 eV, in 122 cases. It didn't repeat the formation energies.", "On lattice sites, a larger slab moved those differences in rev-vdW-DF2 by a mean 0.11 eV (13% of their mean size) and at most 0.53 eV, in 18 cases, and the formation energies by a mean 0.09 eV (5% of their mean size) and at most 0.59 eV, in 20 cases.", "Between the atoms, a larger slab moved those differences in rev-vdW-DF2 by a mean 0.08 eV (4% of their mean size) and at most 0.37 eV, in 9 cases, and the formation energies by a mean 0.05 eV (4% of their mean size) and at most 0.20 eV, in 9 cases.", "With three times the starts, on the same potential, 1 of 119 states and 1 of 15 tops were new or over 0.05 eV lower."], "sites": [{"site_under_the_outermost_atoms_Å": 0.0, "outcome": "No minimum was found with the guest on that site. DFT's starts ended 4 with the guest over 2.4 Å from the site."}, {"site_under_the_outermost_atoms_Å": 1.2, "outcome": "No minimum was found with the guest on that site. DFT's starts ended 2 with the guest over 2.4 Å from the site."}, {"site_under_the_outermost_atoms_Å": 2.5, "the_guest_lies": "in the site", "formation_energy_eV": {"rev-vdW-DF2": 2.27, "RPBE": 2.74, "BEEF-vdW": 2.34, "r²SCAN+rVV10": 2.76, "range": "0.49 eV, 19% of their mean size", "signs": "agree"}, "energy_over_that_at_3.7_Å_eV": {"rev-vdW-DF2": -0.08, "RPBE": -0.07, "BEEF-vdW": -0.08, "r²SCAN+rVV10": -0.08, "range": "0.01 eV, of values near zero", "signs": "agree"}, "in_rev-vdW-DF2": {"move_off_the_site_Å": 0.06, "height_over_the_clean_face's_outermost_atoms_Å": -2.41, "nearest_neighbours_Å": {"Cu": [2.63, 2.63, 2.67, 2.68, 2.68, 2.68, 2.69, 2.74, 2.74, 2.74, 2.75, 2.81]}, "bader_charge_e": -0.1, "largest_move_of_a_film_atom_Å": 0.4, "it_and_its_neighbours_Å": "I 0.00 0.00 -2.41; Cu 0.87 -2.48 -2.36; Cu -0.88 2.48 -2.36; Cu 1.35 1.90 -3.73; Cu -1.36 -1.89 -3.73; Cu -0.01 0.00 -5.10; Cu 2.24 -0.62 -3.74; Cu -2.26 0.62 -3.74; Cu -1.31 -1.85 -0.89; Cu 1.29 1.85 -0.87; Cu 2.17 -0.62 -0.86; Cu -2.19 0.62 -0.87; Cu -0.02 0.00 0.40"}}, {"site_under_the_outermost_atoms_Å": 3.7, "the_guest_lies": "in the site", "formation_energy_eV": {"rev-vdW-DF2": 2.34, "RPBE": 2.81, "BEEF-vdW": 2.42, "r²SCAN+rVV10": 2.84, "range": "0.50 eV, 19% of their mean size", "signs": "agree"}, "in_rev-vdW-DF2": {"move_off_the_site_Å": 0.21, "height_over_the_clean_face's_outermost_atoms_Å": -3.53, "nearest_neighbours_Å": {"Cu": [2.64, 2.64, 2.65, 2.66, 2.67, 2.67, 2.75, 2.75, 2.75, 2.75, 2.78, 2.83]}, "bader_charge_e": -0.1, "largest_move_of_a_film_atom_Å": 0.41, "it_and_its_neighbours_Å": "I 0.00 0.00 -3.53; Cu -0.88 2.49 -3.66; Cu 0.88 -2.49 -3.66; Cu 1.37 1.90 -2.28; Cu -1.37 -1.90 -2.28; Cu 2.28 -0.61 -2.27; Cu -2.28 0.61 -2.27; Cu 1.33 1.87 -5.04; Cu -1.33 -1.87 -5.04; Cu -2.21 0.62 -5.04; Cu 2.21 -0.62 -5.04; Cu 0.00 0.00 -0.75; Cu 0.00 0.00 -6.35"}}], "doubts": ["Some of these results are doubtful; see the notes after them."], "notes_on_the_results": {"doubts": ["The state at 2.5 Å isn't the lowest that was found. A structure with one of the film's atoms moved by over 1.5 Å lies 0.09 eV lower, in rev-vdW-DF2 on the structures' mesh, and such structures weren't sought for themselves."]}, "run_times": ["rev-vdW-DF2 single points on a crystal at several volumes in VASP (1 atoms): 406 s on 16 vCPUs (AMD EPYC).", "RPBE single points on a crystal at several volumes in VASP (1 atoms): 24 s on 16 vCPUs (AMD EPYC).", "BEEF-vdW single points on a crystal at several volumes in VASP (1 atoms): 333 s on 16 vCPUs (AMD EPYC).", "r²SCAN+rVV10 single points on a crystal at several volumes in VASP (1 atoms): 81 s on 16 vCPUs (AMD EPYC).", "a search with the learned potential PET-MAD, 5 runs (54 atoms): 41 to 97 s each on 16 vCPUs (AMD EPYC, Intel Xeon).", "rev-vdW-DF2 relaxation of a slab in VASP, with the learned potential PET-MAD choosing the steps, 11 runs (54 atoms): 406 to 3,494 s each on 16 vCPUs (AMD EPYC, Intel Xeon).", "rev-vdW-DF2 single point on a slab in VASP, with Bader's charges by critic2, 3 runs (54 atoms): 1,053 to 1,668 s each on 16 vCPUs (AMD EPYC, Intel Xeon).", "RPBE, BEEF-vdW and r²SCAN+rVV10 single points on a slab in VASP, 3 runs (54 atoms): 4,785 to 7,355 s each on 16 vCPUs (AMD EPYC).", "rev-vdW-DF2 test for spin in VASP, 3 runs (54 atoms): 1,312 to 1,741 s each on 16 vCPUs (AMD EPYC, Intel Xeon).", "rev-vdW-DF2 relaxation of a molecule, and its single points in four functionals, in VASP, 2 runs (2 atoms): 132 to 291 s each on 16 vCPUs (AMD EPYC, Intel Xeon)."]}